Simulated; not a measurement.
{"formula": "AgZn4Ga5", "space_group": "C2/m", "property": "orbital make-up of the electronic states", "method": {"name": "r²SCAN, with Löwdin's projections of the states", "program": "our DFT code", "known_error": "In our tests on 61 crystals, our DFT code and VASP agreed within 0.05 eV on a centre and 1 point on a share nine times in ten, but another choice of orbitals often changes a share by 10 to 60% of itself, and typically moves a centre by 0.1 eV, or by 0.3 for an early metal's d and 0.7 for a metal's p."}, "notes": ["Our DFT code projects the states on free atoms' orbitals, made orthogonal by Löwdin's method, and our own script averages over energy, so counts and shares are approximate.", "A shell's centre is the mean energy of the middle 80% of its filled states, over all its element's atoms, and its marks are the means around their 10% and 90% points. Its count includes its share of the bonds, so a formally empty shell has one too.", "In our tests against measurement (in arXiv:1505.05245 and arXiv:2007.11150), r²SCAN put the d states of Zn and Cd 1.6 to 3.2 eV too high.", "Energies are from the Fermi level, and states are counted down to −12 eV, or −17 for Zn 3d, Ga 4s and Ga 4p. A shell may have gaps between its marks, so its centre is a mean and needn't be a level. Weight in a distant band can pull a mark far out, and the centre too.", "Densities of states are of both spins, and are converged to about 5%, except beside narrow peaks and in dips. Those at the Fermi level are averaged over about 0.1 eV, so beside a steep edge they take in its tail.", "The rest of the states lies in shells that aren't named, such as most elements' outer s, or in no orbital, as between the atoms. Most metals' empty p shells aren't projected on, so their neighbours' counts and shares take in part of that weight."], "values": {"filled_shells": {"Ag 4d": {"electrons_per_atom": 9.8, "centre_eV": -5.65, "lower_mark_eV": -7.0, "upper_mark_eV": -4.4}, "Zn 3d": {"electrons_per_atom": 10.0, "centre_eV": -7.84, "lower_mark_eV": -8.3, "upper_mark_eV": -7.3}, "Ga 4s": {"electrons_per_atom": 1.3, "centre_eV": -5.95, "lower_mark_eV": -10.2, "upper_mark_eV": -1.4}, "Ga 4p": {"electrons_per_atom": 2.3, "centre_eV": -4.13, "lower_mark_eV": -8.9, "upper_mark_eV": -0.8}}, "states_at_the_fermi_level_per_eV_per_atom": 0.3, "mean_states_per_eV_per_atom_in_ranges_from_the_fermi_level": {"−1.5 to 0 eV": 0.3, "−0.3 to 0 eV": 0.28, "0 to 0.3 eV": 0.29, "0 to 1.5 eV": 0.31}, "shares_at_the_fermi_level_percent": {"Ga 4p": 51, "Ga 4s": 15, "Ag 4d": 2, "Zn 3d": 1, "the rest": 30}, "states_at_the_fermi_level_per_eV_per_atom_of_its_element": {"Ag 4d": 0.055, "Zn 3d": 0.01, "Ga 4s": 0.093, "Ga 4p": 0.31}}, "structure": {"cell": {"a": 13.946, "b": 2.908, "c": 8.253, "beta": 92.17}, "sites": [["Ag", "2a", 0, 0, 0], ["Zn", "4i", 0.1915, 0, 0.0848], ["Zn", "4i", 0.4227, 0, 0.7303], ["Ga", "2c", 0, 0, 0.5], ["Ga", "4i", 0.2411, 0, 0.6356], ["Ga", "4i", 0.386, 0, 0.2044]], "relaxed_in": "r²SCAN", "starting_structure": "a calculated one from the Alexandria database"}, "ground_state": {"method": "r²SCAN", "program": "our DFT code", "energy_above_hull_meV_per_atom": 93, "magnetic_order": "none"}, "notes_on_the_results": {"notes": ["Within 1.5 eV of the Fermi level the density of states, per eV and atom and averaged over about 0.1 eV, is highest (0.35) at the lower end of that range. Within 1.5 eV of the Fermi level it is lowest (0.28) at −0.10 eV."]}, "run_times": {"this_property": ["Our DFT code, r²SCAN single point with density of states (10 atoms, 720 k-points, 4,232-point k-mesh for the density of states): 73 s on 16 vCPUs (AMD EPYC)."]}}